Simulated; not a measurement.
{"material": "ZrO2 with Ti on 37.5% of the cation sites, stress-free", "series": ["ZrO2 with n Ti on cation sites, in a cell of 32 formula units, stress-free: the number n changes", "Fluorite oxides with 12 Ti on cation sites, in a cell of 32 formula units, stress-free: the host changes", "ZrO2 with 12 X on cation sites, in a cell of 32 formula units, stress-free: the element X changes"], "method": "Plane-wave PAW DFT in our DFT code, with static nuclei, in a neutral periodic cell of 32 formula units, Zr20Ti12O64. Structures were searched with the learned potential PET-MAD, which also proposed the steps, and relaxed on r²SCAN+rVV10's forces at the k-point (¼, ¼, ¼). Values in r²SCAN, PBEsol and LDA are each relaxed again in that functional, on its own lattice, and HSE06's are single points on the r²SCAN+rVV10 structures. Energies, gaps and charges are taken on four k-points that include Γ, after a search for lower electronic states, which also tries spin in the main method, and in the others if the gap is narrow. A gap is between the last filled and the first empty level there, a defect's included. The smooth cutoff is centred at 570 eV, or 510 eV in HSE06. The cell's edges are free and its angles held, but for the monoclinic phase's own. The polar phase's long axis is a, its polar and spacer layers alternate along b, and its polar axis is c. Space groups are those of the pure oxides. Each phase was tested for a plateau by relaxing its atoms further, towards 0.001 eV/Å, and then its cell if they moved, and any fall of over 0.5 meV per formula unit was kept. The cations are in one fixed quasi-random arrangement. Coordinations are Hoppe's effective ones, with their weighted bond lengths. The search for the tetragonal phase leans against forms in which Hf and Zr lose their eighth bond, and of two searches for a sevenfold phase, one that keeps it whole is preferred to one that half collapses. Two cells' levels are lined up by the mean electrostatic potential at their O atoms. There is no vibrational, surface or interface energy.", "known_errors": ["The checks against measurements give mean differences, for r²SCAN+rVV10 unless another method is named. Our marks were set beforehand. A value's is in brackets, and changes between compositions or stresses have to be within 50% of their size, with 80% going the right way.", "The polar phase's lattice constants, against measured ones of HfO2 with Ce, Y or Zr and of ZrO2: 0.6% off on 16 values (mark 1%). This met our marks.", "The HSE06 gap, against a film of Hf0.5Zr0.5O2: 6% too high on 1 value (mark 10%). This met our marks.", "The tetragonal phase's energy over the monoclinic's at 0 K, against the heats of that change in hot HfO2 and ZrO2: 28% too high on 2 values (mark 30%); the change is 98% off. This missed our marks.", "Whether the dopants with which one lab found a high remanent polarisation (Y, La, Sr, Ba, Nd, Sm and Er) favour polar over monoclinic HfO2, at 6.25%, more than those with a low one (Al, Ga, In, Mg, Co and Ni): 42 of 42 pairs go the right way. This met our marks. The order within either group wasn't tested.", "Which way HfO2's phases move with more Y, Sr, Ba, Mg or Ce, against experiment: 5 of 6 go the right way. This met our marks. The wrong one is Mg's.", "Other dopants weren't checked, nor the effects of vacancies or strain.", "VASP's r²SCAN+rVV10 differs by 6% on 23 energies (of 36 meV per formula unit on average).", "In undoped crystals, on 33 energies (of 47 meV per formula unit on average), the differences from the RPA are 6% for r²SCAN+rVV10, 33% for r²SCAN, 13% for PBEsol, 35% for LDA and 50% for HSE06.", "A doped cell's stress-free phases are searched twice, the second time harder. So a lower form may remain.", "Another quasi-random arrangement of the dopants changed 84 energies between phases by 24% on average, and 28 meV per formula unit at most."], "doubts": ["Some of these results are doubtful; see the notes after them."], "energy_over_the_monoclinic_phase_meV_per_formula_unit": {"antipolar orthorhombic (Pbca)": {"r²SCAN+rVV10": 60.4, "r²SCAN": 85.1, "PBEsol": 78.7, "LDA": 61.8, "HSE06": 107.1, "methods_agree_on_the_sign": "yes"}, "tetragonal (P4₂/nmc)": {"r²SCAN+rVV10": 25.2, "r²SCAN": 32.4, "PBEsol": 51.2, "LDA": 52.5, "HSE06": 37.4, "methods_agree_on_the_sign": "yes"}}, "lowest_of_these": {"r²SCAN+rVV10": "monoclinic", "r²SCAN": "monoclinic", "PBEsol": "monoclinic", "LDA": "monoclinic", "HSE06": "monoclinic"}, "r²SCAN+rVV10_over_the_polar_phase_in_two_other_quasi_random_arrangements_searched_once_meV_per_formula_unit": ["no polar phase was found", "no polar phase was found"], "phases": {"polar orthorhombic (Pca2₁)": {"search": "PET-MAD relaxed 27 starts, of which 0 kept this phase, and r²SCAN+rVV10 refined 2.", "not_found": "In r²SCAN+rVV10 it distorted past our own limits for counting it as that phase, or changed its variant. It ended 0.28 Å rms from the pure polar phase, with 4 atoms over 0.7 Å from its sites, and 40% of the way to the Pbcn phase. That end lies at +22.6 meV per formula unit from the monoclinic phase."}, "monoclinic (P2₁/c)": {"search": "PET-MAD relaxed 51 starts, of which 51 kept this phase, and r²SCAN+rVV10 refined 2.", "r²SCAN+rVV10": {"a_b_c_A": [5.263, 5.022, 5.073], "angles_deg": [90.0, 90.0, 99.1], "volume_per_cation_site_A3": 33.1, "by_element": {"Ti": {"coordination": 5.8, "bond_A": 1.99, "bader_charge_e": 2.35}, "Zr": {"coordination": 6.6, "bond_A": 2.123, "bader_charge_e": 2.68}, "O": {"coordination": 3.2, "bond_A": 2.071, "bader_charge_e": -1.28}}}, "r²SCAN": {"a_b_c_A": [5.296, 5.043, 5.073], "angles_deg": [90.0, 90.0, 99.1]}, "PBEsol": {"a_b_c_A": [5.225, 5.007, 5.088], "angles_deg": [90.0, 90.0, 99.7]}, "LDA": {"a_b_c_A": [5.157, 4.958, 5.058], "angles_deg": [90.0, 90.0, 99.7]}, "gap_eV": {"r²SCAN+rVV10": 3.14, "r²SCAN": 3.2, "PBEsol": 2.7, "LDA": 2.65, "HSE06": 4.36}}, "antipolar orthorhombic (Pbca)": {"search": "PET-MAD relaxed 51 starts, of which 51 kept this phase, and r²SCAN+rVV10 refined 2.", "r²SCAN+rVV10": {"a_b_c_A": [5.15, 4.899, 4.98], "volume_per_cation_site_A3": 31.41, "by_element": {"Ti": {"coordination": 6.4, "bond_A": 2.029, "bader_charge_e": 2.35}, "Zr": {"coordination": 6.8, "bond_A": 2.133, "bader_charge_e": 2.68}, "O": {"coordination": 3.3, "bond_A": 2.085, "bader_charge_e": -1.28}}}, "r²SCAN": {"a_b_c_A": [5.161, 4.913, 4.996]}, "PBEsol": {"a_b_c_A": [5.14, 4.892, 4.969]}, "LDA": {"a_b_c_A": [5.1, 4.855, 4.924]}, "gap_eV": {"r²SCAN+rVV10": 2.89, "r²SCAN": 2.89, "PBEsol": 2.49, "LDA": 2.5, "HSE06": 4.1}}, "tetragonal (P4₂/nmc)": {"search": "PET-MAD relaxed 67 starts, of which 53 kept this phase, and r²SCAN+rVV10 refined 3.", "r²SCAN+rVV10": {"a_b_c_A": [5.26, 4.962, 5.002], "volume_per_cation_site_A3": 32.64, "by_element": {"Ti": {"coordination": 5.1, "bond_A": 1.935, "bader_charge_e": 2.35}, "Zr": {"coordination": 6.4, "bond_A": 2.129, "bader_charge_e": 2.69}, "O": {"coordination": 2.8, "bond_A": 2.041, "bader_charge_e": -1.28}}, "rms_shift_from_the_pure_phase_A": 0.36, "share_of_Hf_and_Zr_with_eight_bonds_of_those_that_vacancies_allow": 0.65}, "r²SCAN": {"a_b_c_A": [5.291, 4.97, 5.014]}, "PBEsol": {"a_b_c_A": [5.242, 4.953, 4.999]}, "LDA": {"a_b_c_A": [5.171, 4.919, 4.958]}, "gap_eV": {"r²SCAN+rVV10": 3.32, "r²SCAN": 3.34, "PBEsol": 2.93, "LDA": 2.89, "HSE06": 4.55}}, "non-polar orthorhombic (Pbcn)": {"search": "PET-MAD relaxed 51 starts, of which 50 kept this phase, and r²SCAN+rVV10 refined 2.", "not_found": "In r²SCAN+rVV10 it relaxed to a structure nearer to the polar phase. It ended 0.28 Å rms from the pure polar phase, with 4 atoms over 0.7 Å from its sites, and 40% of the way to the Pbcn phase. That end lies at +22.6 meV per formula unit from the monoclinic phase."}}, "r²SCAN+rVV10_structure_of_the_polar_start's_end": {"cell_A": [[10.659, 0.0, 0.0], [0.0, 9.862, 0.0], [0.0, 0.0, 9.978]], "fractional_positions": {"Ti": "0.0260 0.0018 0.0156; 0.0247 0.0057 0.5225; 0.9668 0.2406 0.2717; 0.2241 0.5085 0.2732; 0.4829 0.2510 0.2868; 0.5448 0.4965 0.5245; 0.4710 0.7298 0.7683; 0.7683 0.2483 0.0272; 0.7285 0.5031 0.2743; 0.7329 0.4915 0.7880; 0.7774 0.7476 0.0279; 0.7780 0.7398 0.5339", "Zr": "0.9804 0.2616 0.7887; 0.0060 0.4841 0.0442; 0.0267 0.4906 0.5252; 0.9764 0.7679 0.2804; 0.9852 0.7568 0.7766; 0.2314 0.9999 0.2781; 0.2419 0.9995 0.7736; 0.2639 0.2659 0.0535; 0.2789 0.2639 0.5335; 0.2274 0.4846 0.7921; 0.2616 0.7590 0.0234; 0.2547 0.7549 0.5233; 0.5060 0.9940 0.0289; 0.5145 0.9821 0.5505; 0.4852 0.2657 0.7919; 0.5153 0.4960 0.0451; 0.4804 0.7580 0.2863; 0.7271 0.9871 0.2954; 0.7318 0.9822 0.7967; 0.7720 0.2520 0.5347", "O": "0.1759 0.0929 0.0992; 0.0641 0.1073 0.3548; 0.1827 0.0921 0.5901; 0.0693 0.0907 0.8543; 0.0987 0.3518 0.1810; 0.1912 0.4048 0.4229; 0.1112 0.3512 0.6598; 0.1304 0.3497 0.9205; 0.1790 0.5872 0.1005; 0.0671 0.5989 0.3472; 0.1774 0.6023 0.6223; 0.0607 0.5894 0.8615; 0.0925 0.8674 0.1432; 0.1352 0.8631 0.3973; 0.0920 0.8728 0.6439; 0.1447 0.8595 0.8931; 0.4320 0.1648 0.1193; 0.3186 0.1683 0.3486; 0.4225 0.1405 0.6312; 0.3210 0.1537 0.8759; 0.3518 0.4033 0.1872; 0.4483 0.3636 0.4392; 0.3570 0.3861 0.6769; 0.3849 0.3943 0.9280; 0.4311 0.6644 0.1054; 0.3129 0.6503 0.3495; 0.4422 0.6408 0.5972; 0.3199 0.6514 0.8515; 0.3455 0.8943 0.1522; 0.3865 0.8964 0.4077; 0.3491 0.8719 0.6546; 0.3974 0.8795 0.8999; 0.6854 0.1156 0.1082; 0.5693 0.1152 0.3728; 0.6808 0.0875 0.6134; 0.5707 0.0966 0.8626; 0.5945 0.3734 0.1897; 0.6936 0.4017 0.4254; 0.6131 0.3664 0.6627; 0.6456 0.3644 0.9220; 0.6798 0.6129 0.1129; 0.5712 0.5924 0.3585; 0.6920 0.6035 0.6164; 0.5659 0.5944 0.8493; 0.5812 0.8961 0.1896; 0.6441 0.8502 0.4355; 0.5828 0.8614 0.7017; 0.6593 0.8639 0.9511; 0.9325 0.1430 0.0957; 0.8163 0.1579 0.3496; 0.9326 0.1345 0.6121; 0.8158 0.1581 0.8626; 0.8440 0.3819 0.1678; 0.9379 0.3500 0.4179; 0.8576 0.3936 0.6663; 0.8826 0.3915 0.9148; 0.9272 0.6550 0.1051; 0.8183 0.6421 0.3606; 0.9353 0.6568 0.5938; 0.8115 0.6432 0.8592; 0.8287 0.8685 0.1696; 0.8925 0.8999 0.4206; 0.8301 0.8580 0.6716; 0.9008 0.8881 0.9192"}}, "notes_on_the_results": {"doubts": ["The cell that is listed as tetragonal is so only on average. It has distorted with the cell's own period, and only 65% of the Hf and Zr that could have eight bonds keep them. An undistorted tetragonal phase would lie higher."]}, "run_times": ["one phase's search with PET-MAD, and its r²SCAN+rVV10 relaxations in our DFT code, 20 runs (96 atoms): 138 to 498 s each on 8 vCPUs (AMD EPYC, Intel Xeon).", "tighter r²SCAN+rVV10 relaxations of the phases in our DFT code, 9 runs (96 atoms): 37 to 180 s each on 8 vCPUs (AMD EPYC, Intel Xeon).", "r²SCAN+rVV10 single points in our DFT code, with a search for lower electronic states and Bader charges (96 atoms): 420 s on 16 vCPUs (AMD EPYC).", "the phases, bands and saddle relaxed again in r²SCAN, in our DFT code, with steps from PET-MAD (96 atoms): 212 s on 8 vCPUs (AMD EPYC).", "tighter r²SCAN relaxations of the phases in our DFT code (96 atoms): 181 s on 8 vCPUs (Intel Xeon).", "r²SCAN single points in our DFT code, with a search for lower electronic states (96 atoms): 148 s on 16 vCPUs (Intel Xeon 6975P-C).", "the phases, bands and saddle relaxed again in PBEsol, in our DFT code, with steps from PET-MAD (96 atoms): 245 s on 8 vCPUs (AMD EPYC).", "tighter PBEsol relaxations of the phases in our DFT code (96 atoms): 166 s on 8 vCPUs (Intel Xeon).", "PBEsol single points in our DFT code, with a search for lower electronic states (96 atoms): 43 s on 16 vCPUs (AMD EPYC).", "the phases, bands and saddle relaxed again in LDA, in our DFT code, with steps from PET-MAD (96 atoms): 203 s on 8 vCPUs (AMD EPYC).", "tighter LDA relaxations of the phases in our DFT code (96 atoms): 371 s on 8 vCPUs (Intel Xeon).", "LDA single points in our DFT code, with a search for lower electronic states (96 atoms): 83 s on 16 vCPUs (AMD EPYC).", "HSE06 single points in our DFT code, with a search for lower electronic states (96 atoms): 23 s on one H100."]}